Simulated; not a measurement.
{"formula": "Y5Ga2Sb2", "space_group": "Cmce", "property": "magnetic ground state among collinear orders", "method": {"name": "r²SCAN+rVV10", "program": "dft", "known_error": "On metals with no moment on V to Ni or in an f shell in our tests, it told rightly whether a magnet has a net moment or is an antiferromagnet in 4 of 7, gave moments to 7 of 18 that have no magnetic order, and made weak magnets' moments several times too large. Its competing phases and elements may have used any of our builds. Put on one zero, their energies agreed within 0.13 meV per atom in nine of ten, but about one magnetic run in fifty ended in another state."}, "notes": ["The moments are spins alone, and a site's is that within a sphere whose radius is about 0.4 of its atom's shortest bond.", "A label such as Y1 counts that element's sites, in the structure's order.", "The values with spin–orbit coupling rest on a further run, with no atom moved and the spins started along c. All the others leave it out.", "The polarisation is averaged over about 0.1 eV."], "caution": "Some of these results are doubtful; see the notes after them.", "values": {"magnetic_order": "ferromagnetic", "kind_of_order_is_decided_in_this_method": true, "net_moment_μB_per_formula_unit": 0.97, "magnetisation_T": 0.047, "site_moments_μB": {"Y1": 0.13, "Y2": 0.08}, "spin_polarisation_at_fermi_level_percent": 76, "with_spin_orbit": {"net_spin_moment_μB_per_formula_unit": 0.96}, "without_it_on_the_same_k_points": {"net_spin_moment_μB_per_formula_unit": 0.96}, "list_of_orders": [{"order": "parallel spins", "energy_meV_per_magnetic_atom": 0}, {"order": "no moments", "energy_meV_per_magnetic_atom": 9.4}]}, "structure": {"cell": {"a": 15.262, "b": 7.907, "c": 7.912}, "sites": [["Y", "4a", 0, 0, 0], ["Y", "16g", 0.1298, 0.1695, 0.332], ["Ga", "8f", 0, 0.1242, 0.6233], ["Sb", "8d", 0.2054, 0, 0]], "relaxed_in": "r²SCAN+rVV10", "starting_structure": "a calculated one from the Alexandria database"}, "ground_state": {"method": "r²SCAN+rVV10", "program": "dft", "energy_above_hull_meV_per_atom": 0}, "notes_on_the_results": {"notes": ["By their coarse meshes of k-points, the list's energies can be several meV off.", "DFT often gives a metal weak moments that the real one lacks, so this one's may not be real.", "This is the lowest state found from seven collinear starts. The list's distances and energies, per Y, are from rougher runs with fewer k-points, on the structure relaxed from parallel spins. With the two compared states relaxed and with the full k-points, the best other state lies 9.0 meV per Y higher.", "It isn't a half-metal: the minority spin has a gap of 0.41 eV, but the Fermi level lies 0.07 eV above it."]}}